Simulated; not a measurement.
{"formula": "Y3Ag4Ga2", "space_group": "C2/m", "property": "Bader charges", "method": {"name": "r²SCAN, with Bader's analysis of the density", "program": "our DFT code", "known_error": "In our tests on over 100 crystals, our DFT code's and VASP's mean charges of an element differed by 0.01 e in the median, and by about 0.3 e at most, in perchlorates, where our DFT code's match a calculation with all the electrons."}, "notes": ["A Bader charge is not an oxidation state: in a salt it's usually smaller, and in an alloy it also counts how the atoms share the space.", "Our own script averages the atoms' charges, and gives any maximum of the density on a bond between two like atoms of a non-metal or metalloid to those atoms.", "Electrons between the atoms, as in an electride, count as an atom's unless the density has a maximum there."], "values": {"mean_charges_e": {"Y": 1.7, "Ag": -0.97, "Ga": -0.62}, "mean_basin_volumes_Å3": {"Y": 16.4, "Ag": 25.0, "Ga": 22.1}}, "structure": {"cell": {"a": 10.691, "b": 4.569, "c": 8.72, "beta": 114.84}, "sites": [["Y", "2a", 0, 0, 0], ["Y", "4i", 0.3422, 0, 0.3262], ["Ag", "4i", 0.0762, 0, 0.4028], ["Ag", "4i", 0.2873, 0, 0.9428], ["Ga", "4i", 0.3771, 0, 0.7079]], "relaxed_in": "r²SCAN", "starting_structure": "a calculated one from the Alexandria database"}, "ground_state": {"method": "r²SCAN", "program": "our DFT code", "energy_above_hull_meV_per_atom": 50, "magnetic_order": "none"}, "run_times": {"this_property": ["Our DFT code, r²SCAN single point with Bader charges (9 atoms, 450 k-points): 20 s on 16 vCPUs (AMD EPYC)."]}}